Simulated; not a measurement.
{"formula": "LiTa3O8", "space_group": "C2/c", "property": "point defect", "of": {"defect": "interstitial H"}, "method": {"name": "HSE06 supercell at one k-point, with the atoms held where r²SCAN left them after a search in PBEsol, and corrected for its size", "program": "VASP 6.6.1, with our DFT code for the band gap and the permittivities, and pydefect 0.10.1 for the correction"}, "notes": ["Charges from +1 to −1 were calculated, in a supercell of 96 atoms whose images lie 10.1 Å apart. There, at one mean-value k-point, away from Γ, VASP relaxed eleven defect structures with PBEsol, and then, with r²SCAN, the best at each charge that the defect held. A relaxation stops, often at its first step in the second functional, once it is predicted to gain under 4 meV more in the first or 8 meV in the second, and that gain is counted. One that runs out of steps may have up to 50 meV left. The size correction (after Kumagai and Oba) uses a static permittivity of 24 to 30 by axis.", "Only its likeliest places were calculated, so a lower one may have been missed. Only the nearest neighbours are listed, so longer bonds may be left out.", "In such a compound of Ta, HSE06's gap may be too wide as well as too narrow, and the levels' depths err with it.", "The remaining notes are on the crystal's structure and ground state.", "In a wide-gap oxide of Ti, V, Nb, Ta, Mo or W, the gap in r²SCAN is typically 0 to 15% below the measured edge of absorption, by our tests."], "caution": "Some of these results are doubtful; see the notes after them.", "structure": {"cell": {"a": 9.429, "b": 11.566, "c": 5.045, "beta": 90.94}, "sites": [["Li", "4e", 0, 0.1572, 0.25], ["Ta", "4e", 0, 0.6692, 0.25], ["Ta", "8f", 0.2406, 0.0868, 0.7463], ["O", "8f", 0.1166, 0.3219, 0.0754], ["O", "8f", 0.1167, 0.1969, 0.6048], ["O", "8f", 0.1325, 0.4365, 0.5817], ["O", "8f", 0.1461, 0.0491, 0.064]], "relaxed_in": "r²SCAN", "starting_structure": "a measured one from the Crystallography Open Database"}, "values": {"host_band_gap_eV": 4.94, "stable_charges": null, "transition_levels": [{"charges": "+1/0", "above_valence_band_eV": null, "below_conduction_band_eV": null}, {"charges": "0/-1", "above_valence_band_eV": null, "below_conduction_band_eV": null}]}, "ground_state": {"method": "r²SCAN", "program": "our DFT code", "energy_above_hull_meV_per_atom": 0, "magnetic_order": "none"}, "notes_on_the_results": {"notes": ["VASP then ran HSE06 on three of the defect's structures and on the perfect cell, with the atoms held. Those are the states that were stable in r²SCAN or might become so, and the hybrid hasn't tested any other charge. The valence-band top is the perfect cell's highest level, moved by r²SCAN's step from its k-point to the true top, and the gap of 4.9 eV is HSE06's by our DFT code. These values leave out spin–orbit coupling, which narrows the ground state's gap by 0.03 eV.", "As the Fermi level rises through the gap, the defect's charge seems to go from +1 to 0, then −1. (+1/0) isn't settled: at a charge of 0, the study in r²SCAN, with self-interaction taken out, traps its electron, and the hybrid binds it less than that study does, and by under 0.6 eV if at all, on a structure from that study. Whatever that state's energy, the charges +1 and −1 cross 4.84 eV above the valence-band top and 0.10 eV below the conduction-band bottom, so the donor level is at least that deep. (0/−1) isn't settled: at a charge of 0, the study in r²SCAN, with self-interaction taken out, traps its electron, and the hybrid binds it less than that study does, and by under 0.6 eV if at all, on a structure from that study. The charge of −1 may not be stable at all, since the state at a charge of 0 may lie lower.", "Counting from the valence-band top, the study from r²SCAN's energies, in the same gap, has (+1/0) at 4.61 eV; (0/−1) unsettled at 4.88 eV. That study's energy at a charge of 0 isn't plain r²SCAN's, whose self-interaction tends to spread a carrier. The trapped electron's energy is taken from its orbital, as calculated in the same structure without that carrier. Not all of that study's levels are settled.", "At a charge of +1, it has 1 O at 1.01 Å. At a charge of −1, it has 2 Ta at 1.73 to 1.89 Å and 2 O at 1.84 to 2.01 Å.", "With self-interaction taken out, the study in r²SCAN traps an electron 0.33 eV from the conduction-band bottom, at a charge of 0. Methods can differ by half an eV or more on such a carrier, even on one structure.", "These further numbers aren't settled. A state at a charge of 0 isn't counted, since a carrier is bound less than in r²SCAN with its self-interaction taken out. If it is counted, then by HSE06's own states, at +1, 0 and −1, (+1/0) lies 0.12 eV below the conduction-band bottom, and (0/−1) lies 0.07 eV below the conduction-band bottom. The energy of so spread an electron depends on the cell. At its one k-point, the perfect crystal's lowest empty level lies 0.10 eV above the conduction-band bottom, and the electron gains up to 0.12 eV by exchange with itself.", "The remaining notes are on the crystal's structure and ground state.", "The crystal's relaxation moved far from the starting structure."], "on_the_method": {"known_error": "This sort of defect wasn't checked systematically, but donors' levels deeper than 0.1 eV were 0.3 eV from measured ones on average, and anion vacancies' 0.5 eV."}}, "run_times": {"this_property": ["Our DFT code, r²SCAN single point (24 atoms, 36 k-points): 11 s on 4 vCPUs (AMD EPYC).", "Our DFT code, HSE06 single point with band energies (24 atoms, 24 k-points, bands at 3 k-points): 90 s on 16 vCPUs (AMD EPYC).", "Our DFT code, r²SCAN single point with band energies (24 atoms, 90 k-points, bands at 4 k-points): 9 s on 16 vCPUs (AMD EPYC).", "Our DFT code, r²SCAN DFPT Γ-point phonons, permittivity and Born charges with their ground state (24 atoms, 36 k-points, further k-points of its own for the field's response): 46 s on 16 vCPUs (AMD EPYC).", "pydefect, finite-size charge corrections, 20 runs: 2 to 4 s each on 4 vCPUs, summing to 51 s.", "Its runs, timed or not, include those on the perfect crystal, and the semilocal search for the defect's structures."]}}